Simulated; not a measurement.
{"formula": "CdS", "space_group": "F-43m", "property": "the thermal expansion, the Grüneisen parameter, and the volume and bulk modulus when warm", "method": {"name": "quasi-harmonic phonons, starting from the crystal as relaxed in r²SCAN", "program": "The DFT code; the learned potential PET-OMAD; the learned potential PET-MAD; the learned potential PET-OMat", "settings": {"functional": "PBEsol", "axes": false}, "run_in": "PBEsol", "by_quantity": ["bulk modulus: PBEsol, Reuss's bound at 300 K, on the crystal relaxed again in that", "Grüneisen parameter, linear thermal expansion: PBEsol, quasi-harmonic to first order, at 300 K, on the crystal relaxed again in that", "heat capacity: PBEsol, quasi-harmonic to first order, at constant pressure, with the electrons' part, if any, at 300 K, on the crystal relaxed again in that", "mean linear thermal expansion: PBEsol, quasi-harmonic to first order, on the crystal relaxed again in that"], "in_general": "Phonons at a few wavevectors are calculated with the crystal pulled and pushed, after relaxing it in the chosen functional. Grüneisen's relation gives the expansion, at the volume of 0 K. Further anharmonicity and magnetic disorder are left out. For 50 simple crystals at 300 K, PBEsol and r²SCAN were typically 5–10% off measurement, and one time in ten a quarter off (Adachi, 2009; Corruccini and Gniewek, 1961; others). The DFT code gives the forces and stresses. Our own scripts take the compliance and the phonons by finite differences, and sum over the modes. Learned potentials, on structures that they relaxed, usually guide the choice of wavevectors and swelling.", "caveats": ["Learned potentials only chose its wavevectors and screened its stability.", "This first-order formula was chosen here over the full quasi-harmonic one because it matched measured expansions better, and this crystal may have been among those compared."]}, "caution": "Some of these results are doubtful; see the notes after them.", "values": {"mean_linear_thermal_expansion_at_300_K_by_PBEsol_in_10⁻⁶/K": 4.0, "mean_linear_thermal_expansion_from_300_to_1000_K_by_PBEsol_in_10⁻⁶/K": 4.7, "mean_Grüneisen_parameter_at_300_K_by_PBEsol": 0.47, "thermal_pressure_coefficient_at_300_K_by_PBEsol_in_MPa/K": 0.72, "Reuss_bulk_modulus_at_300_K_by_PBEsol_in_GPa": "60.2 (and 61.5 at 0 K without vibrations)", "heat_capacity_at_constant_pressure_at_300_K_by_PBEsol_in_J/(K·mol_of_atoms)": 23.2, "volume_at_300_K_with_vibrations_by_PBEsol_in_Å³_per_atom": "24.83 (and 24.70 without them)", "mean_linear_thermal_expansion_at_300_K_in_the_full_quasi-harmonic_approximation_by_PBEsol_in_10⁻⁶/K": 4.1, "share_of_the_positive_part_of_the_expansion_at_300_K_that_modes_with_a_negative_Grüneisen_parameter_cancel_by_PBEsol_in_%": 52}, "structure": {"cell": {"a": 5.878}, "sites": [["Cd", "4a", 0, 0, 0], ["S", "4c", 0.25, 0.25, 0.25]], "relaxed_in": "r²SCAN", "starting_structure": "a measured one from the Crystallography Open Database"}, "notes_on_the_results": {"notes": ["Thermal expansion, quasi-harmonic to first order, in the DFT code with PBEsol, after relaxing the crystal again in that method, to 24.70 Å³ per atom. The phonons are frozen waves at 6 special wavevectors, in supercells of up to 12 atoms, with the crystal pulled and pushed by up to 0.8%. The wavevectors were chosen by the learned potentials PET-OMAD and PET-MAD, which give 3.6 and 2.9 × 10⁻⁶/K for the mean coefficient, on structures that the potentials relaxed and DFT didn't. In our tests such a set typically missed a denser one's mean coefficient by 1%, and one time in ten by 4%.", "At 300 K the mean linear coefficient is 4.0 × 10⁻⁶/K. The mean coefficient is −0.3 at 100 K, 3.0 at 200 K, 4.4 at 400 K, 4.6 at 500 K, 4.8 at 700 K, 4.9 at 1000 K and 4.9 at 1300 K, and averages 4.7 from 300 to 1000 K. The modes and the stiffness are kept as at 0 K, so a real crystal's coefficient usually rises further when hot.", "At 300 K the coefficient is the mean Grüneisen parameter, 0.47, times the heat capacity, 1.55 J/(K cm³), over three times the bulk modulus, 60.5 GPa by Reuss's bound, all at the volume that zero-point motion gives at 0 K. The first two multiply to the thermal pressure coefficient, by which the pressure rises at fixed volume: 0.72 MPa/K. The full quasi-harmonic approximation, which lets the crystal soften as it swells and here, as a simplification, takes each frequency as a straight line in the strain, gives 4.1 × 10⁻⁶/K, and in insulators tends to overshoot.", "The lower half of the modes, at 76 cm⁻¹ on average and with 89% of their kinetic energy on Cd, have a Grüneisen parameter of −0.56, and add −2.6 × 10⁻⁶/K to the mean coefficient. For the upper half (270 cm⁻¹, 89% on S) those are 1.63 and 6.5. In our test, a finer set of wavevectors typically moved such a parameter by under 0.1, but by up to 0.4, and a frequency by up to 6%.", "Modes with a negative Grüneisen parameter, which stiffen as the crystal swells, take 4.2 × 10⁻⁶/K from the mean coefficient, which is 52% of what the rest adds. They lie at 50 cm⁻¹ on average, with 86% of their kinetic energy on Cd.", "Zero-point motion changes the static crystal's volume by +0.43%, and warming to 300 K by a further +0.11%, which makes 24.83 Å³ per atom. That takes the bulk modulus from the static crystal's 61.5 GPa to 60.2. The heat capacity at 300 K is 23.2 J/(K·mol of atoms) at constant volume, and 23.2 at constant pressure.", "The calculated modes' frequencies follow, in cm⁻¹ at the volume of 0 K, with each one's Grüneisen parameter under an even pressure in brackets. At q = (1/6, 1/6, 1/6), which stands for 7.4% of the zone: 2 × 26 (−1.68), 70 (1.06), 2 × 237 (1.85), 289 (1.25). At L, which stands for 3.7% of the zone: 2 × 42 (−2.77), 134 (0.83), 2 × 250 (1.83), 294 (1.44). At q = (1/2, 1/6, 1/6), which stands for 22.2% of the zone: 46 (−1.78), 52 (−0.78), 108 (1.13), 253 (1.81), 254 (1.76), 289 (1.33). At q = (1/2, 1/2, 1/6), which stands for 22.2% of the zone: 45 (−2.11), 62 (−0.59), 124 (1.04), 251 (1.83), 264 (1.65), 292 (1.45). At q = (5/6, 1/6, 1/6), which stands for 22.2% of the zone: 53 (−2.23), 64 (−1.03), 137 (1.20), 267 (1.77), 272 (1.59), 287 (1.49). At q = (5/6, 1/2, 1/6), which stands for 22.2% of the zone: 57 (−1.34), 72 (−0.58), 132 (1.22), 265 (1.72), 272 (1.53), 290 (1.57). Here q is in the reciprocal axes of the conventional cell.", "In DFT the crystal is stable at the wavevectors that were calculated, near the volume that zero-point motion gives it, and hasn't been tested elsewhere. It is stable throughout the zone in the learned potentials PET-OMAD, PET-MAD and PET-OMat, on structures that the potentials relaxed and DFT didn't. Left out are defects, melting and other changes of phase, and any anharmonicity beyond the modes' shift with strain."], "on_the_method": {"caveats": ["The wavevectors were chosen by the learned potentials PET-OMAD and PET-MAD, which give 3.6 and 2.9 × 10⁻⁶/K for the mean coefficient, on structures that the potentials relaxed and DFT didn't. In our tests such a set typically missed a denser one's mean coefficient by 1%, and one time in ten by 4%.", "For the upper half (270 cm⁻¹, 89% on S) those are 1.63 and 6.5. In our test, a finer set of wavevectors typically moved such a parameter by under 0.1, but by up to 0.4, and a frequency by up to 6%."]}}, "run_times": {"this_calculation": ["PBEsol single point, 46 runs: from 1 s (2 atoms, 432 k-points) to 67 s (12 atoms, 96 k-points, 528 eV cutoff) on 4 vCPUs (Intel Xeon), summing to 26 min.", "PBEsol relaxation (2 atoms, 7×7×7 k-mesh, 3 steps): 4 s on 4 vCPUs (Intel Xeon).", "The learned potential PET-OMAD, relaxation, and quasi-harmonic phonons in supercells (2-atom unit cell): 26 s on 4 vCPUs (AMD EPYC).", "The learned potential PET-MAD, relaxation, and quasi-harmonic phonons in supercells (2-atom unit cell): 37 s on 4 vCPUs (AMD EPYC).", "The learned potential PET-OMat, relaxation, and quasi-harmonic phonons in supercells (2-atom unit cell): 27 s on 4 vCPUs (AMD EPYC).", "Together these used 1.9 vCPU-hours."]}}